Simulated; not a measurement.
{"formula": "CsRb2Bi2Cl9", "space_group": "P-3m1", "property": "Bader charges", "method": {"name": "r²SCAN+rVV10, with Bader's analysis of the density", "program": "our DFT code", "known_error": "In our tests on over 100 crystals, our DFT code's and VASP's mean charges of an element differed by 0.01 e in the median, and by about 0.3 e at most, in perchlorates, where our DFT code's match a calculation with all the electrons."}, "notes": ["Sites are numbered by element in the order of the structure's list, and are given only where an element's atoms differ by 0.05 e or more.", "A Bader charge is not an oxidation state: in a salt it's usually smaller, and in an alloy it also counts how the atoms share the space.", "Our own script averages the atoms' charges, and gives any maximum of the density on a bond between two like atoms of a non-metal or metalloid to those atoms.", "The values leave out spin–orbit coupling.", "The remaining notes are on the crystal's structure and ground state.", "Without spin–orbit coupling, the gap in r²SCAN+rVV10 of a compound of Pb, Bi or Po can be far wider than the real one, as it is in PbTe and Bi₂Te₃.", "With spin–orbit coupling a gap in r²SCAN+rVV10 is usually too narrow, so it needn't be nearer the real one than the gap without."], "values": {"mean_charges_e": {"Cs": 0.89, "Rb": 0.9, "Bi": 1.71, "Cl": -0.68}, "charges_of_unlike_sites_e": {"Cl1": -0.73, "Cl2": -0.66}, "mean_basin_volumes_Å3": {"Cs": 39.5, "Rb": 31.2, "Bi": 19.7, "Cl": 34.3}}, "structure": {"cell": {"a": 7.484, "c": 9.303}, "sites": [["Cs", "1a", 0, 0, 0], ["Rb", "2d", "1/3", "2/3", 0.3477], ["Bi", "2d", "1/3", "2/3", 0.8065], ["Cl", "3e", 0.5, 0, 0], ["Cl", "6i", 0.166, 0.834, 0.6563]], "relaxed_in": "r²SCAN+rVV10", "starting_structure": "a calculated one, made by putting other elements into a structure from the Materials Project or the Crystallography Open Database and relaxing it with the learned potential PET-OMat"}, "ground_state": {"method": "r²SCAN+rVV10", "program": "our DFT code", "energy_above_hull_meV_per_atom": 26, "magnetic_order": "none"}, "notes_on_the_results": {"notes": ["The remaining notes are on the crystal's structure and ground state.", "The crystal's relaxation began in space group P321 with 14 atoms in the primitive cell, and ended within 0.03 Å of the higher symmetry of space group P-3m1."]}, "run_times": {"this_property": ["Our DFT code, r²SCAN+rVV10 single point with Bader charges (14 atoms, 100 k-points): 29 s on 4 vCPUs (Intel Xeon)."]}}